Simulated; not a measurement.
{"formula": "Tl6OsF12", "space_group": "P-1", "property": "orbital make-up of the electronic states", "method": {"name": "r²SCAN, with Löwdin's projections of the states", "program": "our DFT code", "known_error": "In our tests on 61 crystals, our DFT code and VASP agreed within 0.05 eV on a centre and 1 point on a share nine times in ten, but another choice of orbitals often changes a share by 10 to 60% of itself, and typically moves a centre by 0.1 eV, or by 0.3 for an early metal's d and 0.7 for a metal's p."}, "notes": ["Our DFT code projects the states on free atoms' orbitals, made orthogonal by Löwdin's method, and our own script averages over energy, so counts and shares are approximate.", "A shell's centre is the mean energy of the middle 80% of its filled states, over all its element's atoms, and its marks are the means around their 10% and 90% points. Its count includes its share of the bonds, so a formally empty shell has one too.", "What a shell has below the lowest energy that is counted, as in the 2s bands of N, O and F, is left out, so its count can be short.", "Energies are from the valence-band top, and states are counted down to −12 eV, or −17 for Tl 6s. A shell may have gaps between its marks, so its centre is a mean and needn't be a level. Weight in a distant band can pull a mark far out, and the centre too.", "The shares of the highest filled and the lowest empty state are means over any states that are degenerate with them. Those within 0.3 eV can differ, since a flatter band nearby can outweigh that state.", "The rest of the states lies in shells that aren't named, such as most elements' outer s, or in no orbital, as between the atoms. Most metals' empty p shells aren't projected on, so their neighbours' counts and shares take in part of that weight.", "These states are calculated without spin–orbit coupling, which would split Os 5d and Tl 6p.", "The remaining notes are on the crystal's structure and ground state.", "With spin–orbit coupling a gap in r²SCAN is usually too narrow, so it needn't be nearer the real one than the gap without.", "The magnetic orders were compared without spin–orbit coupling, which is strong on Os, and can change which is lowest.", "r²SCAN can choose the wrong magnetic order, or give one to a crystal that really has none."], "caution": "The crystal's structure or ground state is in some doubt; see the notes after the results.", "values": {"filled_shells": {"Tl 6s": {"electrons_per_atom": 1.6, "centre_eV": -3.76, "lower_mark_eV": -6.7, "upper_mark_eV": -1.4}, "Tl 6p": {"electrons_per_atom": 0.5, "centre_eV": -4.27, "lower_mark_eV": -6.6, "upper_mark_eV": -1.7}, "Os 5d": {"electrons_per_atom": 5.4, "centre_eV": -3.94, "lower_mark_eV": -7.8, "upper_mark_eV": -0.3}, "F 2p": {"electrons_per_atom": 5.6, "centre_eV": -4.82, "lower_mark_eV": -7.2, "upper_mark_eV": -2.9}}, "shares_within_0.3_eV_of_the_valence_band_top_percent": {"Os 5d": 67, "F 2p": 22, "Tl 6s": 6, "Tl 6p": 2, "the rest": 2}, "shares_within_0.3_eV_of_the_conduction_band_bottom_percent": {"Os 5d": 47, "F 2p": 25, "Tl 6s": 19, "Tl 6p": 6, "the rest": 3}, "shares_of_the_highest_filled_state_percent": {"Os 5d": 71, "F 2p": 22, "Tl 6s": 3, "Tl 6p": 1, "the rest": 2}, "shares_of_the_lowest_empty_state_percent": {"Os 5d": 31, "Tl 6s": 29, "F 2p": 26, "Tl 6p": 9, "the rest": 5}, "other_spins_edge_below_the_valence_band_top_eV": 0.66, "other_spins_edge_above_the_conduction_band_bottom_eV": 0.03, "top_and_bottom_have_opposite_spins": false}, "structure": {"cell": {"a": 6.879, "b": 7.622, "c": 14.944, "alpha": 97.96, "beta": 103.24, "gamma": 97.31}, "sites": [["Tl", "2i", 0.0639, 0.3121, 0.333], ["Tl", "2i", 0.1479, 0.33, 0.8318], ["Tl", "2i", 0.163, 0.8278, 0.4341], ["Tl", "2i", 0.2033, 0.8728, 0.9458], ["Tl", "2i", 0.3001, 0.4907, 0.0942], ["Tl", "2i", 0.3892, 0.3429, 0.5914], ["Os", "2i", 0.4533, 0.0857, 0.2687], ["F", "2i", 0.0046, 0.2956, 0.9685], ["F", "2i", 0.0198, 0.3705, 0.1951], ["F", "2i", 0.0443, 0.1611, 0.4434], ["F", "2i", 0.1167, 0.477, 0.6486], ["F", "2i", 0.1678, 0.0412, 0.2736], ["F", "2i", 0.2601, 0.8743, 0.7355], ["F", "2i", 0.2755, 0.5011, 0.4508], ["F", "2i", 0.3495, 0.5971, 0.9452], ["F", "2i", 0.3727, 0.1073, 0.1417], ["F", "2i", 0.4122, 0.3345, 0.3063], ["F", "2i", 0.4712, 0.9309, 0.6014], ["F", "2i", 0.479, 0.8356, 0.2362]], "relaxed_in": "r²SCAN", "starting_structure": "a calculated one from the Alexandria database"}, "ground_state": {"method": "r²SCAN", "program": "our DFT code", "energy_above_hull_meV_per_atom": 56, "magnetic_order": "ferromagnetic", "kind_of_order_is_decided_in_this_method": false}, "notes_on_the_results": {"notes": ["The remaining notes are on the crystal's structure and ground state.", "The crystal's relaxation began in space group R-3 with 19 atoms in the primitive cell, and didn't keep that symmetry.", "The magnetic order is undecided, since the lowest states are too close to rank with confidence.", "The ground state's band edges weren't searched for again with spin–orbit coupling, so its gap with that may be too wide.", "Without a U, the gap in r²SCAN of a compound with moments on an open d shell can be several times too narrow."]}, "run_times": {"this_property": ["Our DFT code, r²SCAN single point with density of states (76 atoms, 60 k-points, 192-point k-mesh for the density of states, spin-polarised): 29 min on 32 vCPUs (Intel Xeon)."]}}